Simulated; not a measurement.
{"formula": "TlCrS2", "space_group": "R3m", "property": "electric field gradients and quadrupole couplings", "method": {"name": "r²SCAN", "program": "dft", "known_error": "In our tests on 74 crystals, none a known magnet or with a U, 83 quadrupole couplings lay typically 10% from the measured ones, but small ones can be far off, and in four salts with nearly degenerate d orbitals Fe's Mössbauer splittings were mostly 1.6 to 3 times too large."}, "notes": ["The gradients are for atoms at rest. Vzz is the tensor's principal value of largest size. A coupling is the size of eQVzz/h, for the isotope's tabulated quadrupole moment Q (Stone, IAEA, INDC(NDS)-0833, 2021). A site's number counts its element's sites in the structure's order.", "Spin–orbit coupling is left out, which can move the gradients at and beside Tl. In our tests it moved some heavy elements' by next to nothing, and Bi's in Bi₂Se₃ by over half.", "We haven't compared a gradient at Tl with measurement, so the known error doesn't cover it.", "The gradients are those of the magnetic state, whose order, uneven filling of the orbitals or slight distortion can give a site a gradient or an asymmetry that the structure's symmetry forbids. Where it makes a site's atoms differ, the largest is given. An NQR line leaves out the hyperfine field of that order, which would split it.", "The remaining notes are on the crystal's structure and ground state.", "r²SCAN can choose the wrong magnetic order, or give one to a crystal that really has none."], "caution": "The crystal's structure or ground state is in some doubt; see the notes after the results.", "structure": {"cell": {"a": 3.598, "c": 22.183}, "sites": [["Tl", "3a", 0, 0, 0], ["Cr", "3a", 0, 0, 0.167], ["S", "3a", 0, 0, 0.5575], ["S", "3a", 0, 0, 0.7757]], "relaxed_in": "r²SCAN", "starting_structure": "a measured one from the Crystallography Open Database"}, "values": {"sites": {"Tl": {"Vzz_1e21_V_per_m2": -11.5, "asymmetry": 0.0}, "Cr": {"Vzz_1e21_V_per_m2": 1.16, "asymmetry": 0.0, "isotope": "53Cr", "quadrupole_coupling_size_MHz": 4.21, "highest_NQR_line_MHz": 2.11}, "S1": {"Vzz_1e21_V_per_m2": -0.144, "asymmetry": 0.0, "Vzz_axis": "along c", "isotope": "33S", "quadrupole_coupling_size_MHz": 0.242, "highest_NQR_line_MHz": 0.121}, "S2": {"Vzz_1e21_V_per_m2": 0.4, "asymmetry": 0.0, "Vzz_axis": "along c", "isotope": "33S", "quadrupole_coupling_size_MHz": 0.673, "highest_NQR_line_MHz": 0.336}}}, "ground_state": {"method": "r²SCAN", "program": "dft", "energy_above_hull_meV_per_atom": 10, "magnetic_order": "ferromagnetic", "kind_of_order_is_decided_in_this_method": false}, "notes_on_the_results": {"notes": ["By Löwdin's projections, S1's p orbital along the axis of Vzz holds 1.56 electrons, and the two across it 1.58 each on average; S2's p orbital along the axis of Vzz holds 1.55 electrons, and the two across it 1.58 each on average. These counts move charge from anions to cations, so they compare only between sites with like neighbours, and to about 0.03 electron. In our tests an imbalance of under 0.2 electron followed the gradient poorly.", "The remaining notes are on the crystal's structure and ground state.", "The magnetic order is undecided, since the lowest states are too close to rank with confidence.", "The gap depends on the order: in r²SCAN and on the same k-points, another state, with opposed spins and no net moment, has a gap that is 0.21 eV wider.", "Calculated moments can open a gap as narrow as this crystal's in one that is really a metal, as r²SCAN's do in TaSe₂, though a real gap may also be wider."]}, "run_times": {"this_property": ["r²SCAN single point with electric field gradients (4 atoms, 512 k-points, spin-polarised): 23 s on 4 vCPUs (AMD EPYC).", "r²SCAN single point (4 atoms, 512 k-points, spin-polarised): 21 s on 4 vCPUs (AMD EPYC).", "Together these used 2.9 vCPU-minutes."]}}